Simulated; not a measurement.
{"formula": "Na3WO4Cl", "space_group": "P4/nmm", "property": "an insulator's quasiparticle gap, with spin–orbit coupling", "method": {"name": "G₀W₀ with spin–orbit coupling, starting from the crystal as relaxed in r²SCAN", "program": "dft", "run_in": "G₀W₀ with spin–orbit coupling", "as_run": ["G₀W₀ from r²SCAN, by the DFT code, on the structure that r²SCAN relaxed in the DFT code, with the screening's full dependence on frequency and without phonons. Each band edge is then moved as spin–orbit coupling moves it in r²SCAN."], "by_quantity": ["band gap, least direct gap: G₀W₀ from r²SCAN, plus r²SCAN's shift by spin–orbit coupling"], "in_general": "One step of many-body perturbation theory corrects the band edges, usually r²SCAN's. With elements beyond Ni, each then moves as spin–orbit coupling moves it in r²SCAN. Excitons and phonons are left out. On 23 heavy-atom crystals it missed measured gaps by 0.2 eV on average and 0.9 at worst, mostly too wide. Beyond those, CsF's was 0.8 too narrow. Copper's filled d levels make gaps about 1 eV too narrow, probably partly because our basis is incomplete. The DFT code calculates the quasiparticle levels, and r²SCAN's with and without the coupling. Our own scripts extrapolate the first in plane waves and k-points, interpolate them onto the crystal's denser bands, and add the coupling's effect.", "caveats": ["Leaving out phonons usually makes such a gap too wide, but G₀W₀ itself can fall short here, and the two errors then partly cancel: against measured gaps with the phonons' narrowing removed, G₀W₀ from r²SCAN was 0.3 eV too narrow in MgO and 0.9 in LiF.", "No parameter was fitted to measurement, but r²SCAN is G₀W₀'s usual start here because it came nearest to measured gaps in tests, which may have included this crystal."]}, "notes": ["G₀W₀ from r²SCAN, by the DFT code, on the structure that r²SCAN relaxed in the DFT code, with the screening's full dependence on frequency and without phonons. Each band edge is then moved as spin–orbit coupling moves it in r²SCAN.", "Leaving out phonons usually makes such a gap too wide, but G₀W₀ itself can fall short here, and the two errors then partly cancel: against measured gaps with the phonons' narrowing removed, G₀W₀ from r²SCAN was 0.3 eV too narrow in MgO and 0.9 in LiF."], "values": {"band_gap_by_G₀W₀_plus_r²SCAN's_shift_by_spin–orbit_coupling_in_eV": 7.7, "least_direct_gap_by_G₀W₀_plus_r²SCAN's_shift_by_spin–orbit_coupling_in_eV": 7.72, "excess_of_the_least_direct_gap_over_the_band_gap_by_G₀W₀_plus_r²SCAN's_shift_by_spin–orbit_coupling_in_eV": 0.02}, "structure": {"origin_choice": 2, "cell": {"a": 7.466, "c": 5.31}, "sites": [["Na", "2c", 0.25, 0.25, 0.3536], ["Na", "4d", 0, 0, 0], ["W", "2b", 0.75, 0.25, 0.5], ["O", "8i", 0.25, 0.5593, 0.298], ["Cl", "2c", 0.25, 0.25, 0.8386]], "relaxed_in": "r²SCAN", "starting_structure": "a measured one from the Crystallography Open Database"}, "notes_on_the_results": {"notes": ["Band gap in G₀W₀, with spin–orbit coupling: 7.70 eV, indirect, from A to Γ. The least direct gap is 7.72 eV, at Γ. Other k-points, in another valley or along a flat band, lie so near an edge in energy that whether the gap is direct is too close to tell. Taken at face value, the valence band is 0.01 eV lower at Z than at A. Without the coupling the band gap is 7.71 eV. The steps and the error that follow are of that gap.", "In r²SCAN, G₀W₀'s two edge states lie 5.29 eV apart. With bare exact exchange in place of r²SCAN's exchange and correlation they would lie 14.5 eV apart, so screening takes back 6.8 eV. The quasiparticles' weights Z are 0.78 at the top and 0.86 at the bottom.", "Convergence: 16 k-points, with the screening and the empty bands cut off at 100 eV, give an unconverged 7.26 eV. Extrapolating the mesh, from 8 and 16 points, changes that by 0.00 eV. Extrapolating the basis, by runs with harder PAW files and cutoffs of up to 260 eV on a coarser mesh, and by a remainder that is fitted to higher cutoffs in small cells, changes it by +0.45 eV. The numerical error is about ±0.09 eV, mostly from the basis."], "on_the_method": {"caveats": ["The numerical error is about ±0.09 eV, mostly from the basis."], "uncertainty_of_the_calculation": {"band gap": "0.09 eV"}}}, "run_times": {"this_calculation": ["G₀W₀@r²SCAN quasiparticle energies with their ground state, 5 runs (18 atoms): from 16 s (2 k-points, 744 bands, 100 eV screening cutoff) to 72 s (16 k-points, 744 bands, 100 eV screening cutoff) on 4 vCPUs (Intel Xeon), summing to 3.6 min.", "G₀W₀@r²SCAN quasiparticle energies with their ground state (18 atoms, 2 k-points, 2,903 bands, 260 eV screening cutoff): 85 s on 16 vCPUs (Intel Xeon).", "r²SCAN single point with band energies (18 atoms, 45 k-points, bands at 2 k-points): 10 s on 4 vCPUs (Intel Xeon).", "r²SCAN+SOC single point with band energies (18 atoms, 45 k-points, with a search for the band edges over many further k-points): 10 s on 16 vCPUs (Intel Xeon).", "Together these used 41 vCPU-minutes."]}}